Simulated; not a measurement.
{"formula": "V2FeRuAs2", "space_group": "Pm", "property": "Mössbauer parameters", "of": {"nucleus": "57Fe"}, "method": {"name": "r²SCAN", "program": "dft", "known_error": "In our tests its isomer shifts missed 37 measured ones by 0.07 mm/s on average, and its splittings were typically a quarter off, but far more in FeSi, FeP and FeSe and where d orbitals are nearly degenerate."}, "notes": ["The parameters are for atoms at rest. Velocities are for the γ ray of 14.41 keV. The splitting has the sign of eQVzz, for the excited level's tabulated quadrupole moment Q of +160 mb (Stone, IAEA, INDC(NDS)-0833, 2021). A site's number counts its element's sites in the structure's order.", "The isomer shift is against α-iron, at room temperature, from the density at the nucleus by a straight line that is fitted to the measured shifts of 37 sites.", "Where the asymmetry is near 1, the signs and Vzz's axis say little.", "The remaining notes are on the crystal's structure and ground state.", "r²SCAN puts the magnetic metals Cr, Fe and Co too low in energy beside many of their compounds, so one that has been made can seem unstable, most of all where that element is among its competing phases."], "caution": "The crystal's structure or ground state is in some doubt; see the notes after the results.", "structure": {"cell": {"a": 6.881, "b": 3.948, "c": 13.185, "beta": 99.61}, "sites": [["V", "1a", 0, 0, 0], ["V", "1a", 0.2405, 0, 0.7501], ["V", "1a", 0.488, 0, 0.486], ["V", "1a", 0.7533, 0, 0.2479], ["V", "1b", 0.236, 0.5, 0.2465], ["V", "1b", 0.4799, 0.5, 0.9936], ["V", "1b", 0.7394, 0.5, 0.7453], ["V", "1b", 0.9894, 0.5, 0.4861], ["Fe", "1a", 0.0566, 0, 0.1856], ["Fe", "1a", 0.2993, 0, 0.9336], ["Fe", "1a", 0.8053, 0, 0.4275], ["Fe", "1b", 0.3013, 0.5, 0.4261], ["Ru", "1a", 0.5505, 0, 0.679], ["Ru", "1b", 0.0521, 0.5, 0.6812], ["Ru", "1b", 0.555, 0.5, 0.1828], ["Ru", "1b", 0.8035, 0.5, 0.9349], ["As", "1a", 0.1177, 0, 0.3682], ["As", "1a", 0.355, 0, 0.1173], ["As", "1a", 0.6023, 0, 0.8711], ["As", "1a", 0.8616, 0, 0.608], ["As", "1b", 0.1242, 0.5, 0.8733], ["As", "1b", 0.3595, 0.5, 0.6072], ["As", "1b", 0.6186, 0.5, 0.373], ["As", "1b", 0.8805, 0.5, 0.1256]], "relaxed_in": "r²SCAN", "starting_structure": "a calculated one from the Open Quantum Materials Database"}, "values": {"sites": {"Fe1": {"isomer_shift_mm_per_s": -0.04, "quadrupole_splitting_mm_per_s": 0.04, "Vzz_1e21_V_per_m2": 0.199, "asymmetry": 0.89, "Vzz_axis": "along b"}, "Fe2": {"isomer_shift_mm_per_s": -0.06, "quadrupole_splitting_mm_per_s": 0.07, "Vzz_1e21_V_per_m2": 0.41, "asymmetry": 0.15, "Vzz_axis": "along its bonds to As and V"}, "Fe3": {"isomer_shift_mm_per_s": -0.04, "quadrupole_splitting_mm_per_s": -0.23, "Vzz_1e21_V_per_m2": -1.38, "asymmetry": 0.01, "Vzz_axis": "along its bonds to As and V"}, "Fe4": {"isomer_shift_mm_per_s": -0.04, "quadrupole_splitting_mm_per_s": -0.16, "Vzz_1e21_V_per_m2": -0.97, "asymmetry": 0.26, "Vzz_axis": "along its bonds to As and V"}}, "mean_isomer_shift_mm_per_s": -0.05}, "ground_state": {"method": "r²SCAN", "program": "dft", "energy_above_hull_meV_per_atom": 47, "magnetic_order": "none"}, "notes_on_the_results": {"notes": ["By Löwdin's projections, Fe2's d orbitals hold 7.10 electrons, and dxy + dx²−y² − (dxz + dyz)/2 − dz² is +0.01, with z along the axis of Vzz; Fe3's d orbitals hold 7.10 electrons, and dxy + dx²−y² − (dxz + dyz)/2 − dz² is −0.04, with z along the axis of Vzz; Fe4's d orbitals hold 7.10 electrons, and dxy + dx²−y² − (dxz + dyz)/2 − dz² is −0.03, with z along the axis of Vzz. These counts move charge from anions to cations, so they compare only between sites with like neighbours, and to about 0.03 electron. A positive imbalance makes Vzz more positive, but uneven p orbitals, which aren't counted, often outweigh it.", "The remaining notes are on the crystal's structure and ground state.", "In r²SCAN, a gap as narrow as this crystal's is often half the real one, or less."]}, "run_times": {"this_property": ["r²SCAN single point with electric field gradients (24 atoms, 120 k-points): 47 s on 16 vCPUs (AMD EPYC).", "r²SCAN single point (24 atoms, 120 k-points): 70 s on 16 vCPUs (AMD EPYC).", "Together these used 31 vCPU-minutes."]}}